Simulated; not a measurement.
{"formula": "CuCrTeO6", "space_group": "P4_2nm", "property": "magnetic moments under pressure", "method": {"name": "r²SCAN, from cells of slightly less and more volume with the shape and atoms relaxed, at 0 K", "program": "dft", "known_error": "In our tests of r²SCAN on three strongly magnetic metals, the net moment's fall with pressure was within 12% of the measured one in two of them, but three times too small in YFe₂, and in 29 crystals whose d ln m/d ln V was 1 or more, another meta-GGA found no magnetic order in half, and typically differed by a factor of two in the rest."}, "notes": ["The values leave out spin–orbit coupling.", "The remaining notes are on the crystal's structure and ground state.", "r²SCAN binds monovalent Cu in oxides too weakly against divalent Cu and the metal, by about 0.1 eV for each Cu atom in our test against measurement. So it makes Cu₂O unstable against CuO and Cu, though the real one is stable.", "Without a U, r²SCAN can turn an insulating oxide or halide with moments into a metal.", "r²SCAN can give a metal moments that are too large, or that the real one lacks, and can choose the wrong order."], "caution": "Some of these results are doubtful; see the notes after them.", "structure": {"cell": {"a": 4.536, "c": 9.013}, "sites": [["Cu", "2a", 0, 0, 0], ["Cr", "2a", 0, 0, 0.3315], ["Te", "2a", 0, 0, 0.6659], ["O", "4c", 0.191, 0.191, 0.5003], ["O", "4c", 0.1978, 0.1978, 0.827], ["O", "4c", 0.199, 0.199, 0.1691]], "relaxed_in": "r²SCAN", "starting_structure": "a calculated one from the Alexandria database"}, "values": {"log_moment_slope_with_log_volume": 0.29, "hydrostatic_bulk_modulus_GPa": 202}, "ground_state": {"method": "r²SCAN", "program": "dft", "energy_above_hull_meV_per_atom": 17, "magnetic_order": "ferrimagnetic"}, "notes_on_the_results": {"notes": ["With 2% less and more volume (steps of 0.02 in ln V), and the shape and atoms relaxed, in the same magnetic order, the pressure changes by +4.26 and −3.84 GPa, which is a bulk modulus of 202 GPa. Each 1% of volume changes a by 0.41% and c by 0.18%.", "The integral of the spin density's size, which is 0.48 μB per atom, changes by −0.60% when squeezed and by +0.57% when stretched, so d ln m/d ln V is 0.29. The net moment doesn't change.", "Its elastic constants didn't settle whether the structure is mechanically stable, and these results are for it with its symmetry kept."]}, "run_times": {"this_property": ["r²SCAN relaxation in a fixed cell, 5 runs (18 atoms, 486 k-points, spin-polarised): from 49 s (2 steps) to 81 s (4 steps) on 16 vCPUs (AMD EPYC), summing to 5.3 min."]}}